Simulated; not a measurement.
{"series": "Responses to fields and strains: Al0.75Sc0.25N with 8 X on cation sites, in a cell of 48 formula units, as a film at 0% strain", "what_changes": "the element X", "about": "These values are gathered from the members' own records, and the series may have further members that aren't given here. A pair of members is compared in the methods that have both. The methods disagree on it if two put it in opposite orders, each by more than any stated margin, and it's otherwise too close to tell if one is within that margin. Signs are counted likewise. A percentage is null where the mean size is within the margin. Agreement between methods doesn't show that they're right.", "quantities": [{"quantity": "the wurtzite phase's static permittivity along c", "methods_and_checks": ["DFT, for one domain at 0 K, from structures that the learned potential PET-MAD proposed. Each functional has its own relaxations. Against measurements, the static permittivity of stress-free cells in r²SCAN+rVV10 had errors of −35 to +15% (9 values) in AlN and its alloys."], "members": [{"member": "Y", "r²SCAN+rVV10": 14.36, "r²SCAN": 14.39, "PBEsol": 15.45, "LDA": 15.21}, {"member": "La", "r²SCAN+rVV10": 16.04, "r²SCAN": 16.21, "PBEsol": 17.01, "LDA": 16.69}, {"member": "Ga", "r²SCAN+rVV10": 11.99, "r²SCAN": 12.02, "PBEsol": 12.75, "LDA": 12.48}], "agreement": {"margin": 0.05, "all methods": {"on_each_member's_sign": {"agree": 3, "disagree": 0}, "on_each_pair's_order": {"agree": 3, "disagree": 0}}, "r²SCAN against r²SCAN+rVV10": {"on_each_member's_sign": {"agree": 3, "disagree": 0}, "on_each_pair's_order": {"agree": 3, "disagree": 0}, "mean_difference": 0.0767, "mean_absolute_difference_as_percent_of_the_mean_size": 0.5, "mean_absolute_difference_in_changes_between_members_as_percent_of_their_mean_size": 3.5}, "PBEsol against r²SCAN+rVV10": {"on_each_member's_sign": {"agree": 3, "disagree": 0}, "on_each_pair's_order": {"agree": 3, "disagree": 0}, "mean_difference": 0.94, "mean_absolute_difference_as_percent_of_the_mean_size": 6.7, "mean_absolute_difference_in_changes_between_members_as_percent_of_their_mean_size": 8.1}, "LDA against r²SCAN+rVV10": {"on_each_member's_sign": {"agree": 3, "disagree": 0}, "on_each_pair's_order": {"agree": 3, "disagree": 0}, "mean_difference": 0.663, "mean_absolute_difference_as_percent_of_the_mean_size": 4.7, "mean_absolute_difference_in_changes_between_members_as_percent_of_their_mean_size": 8.9}}}, {"quantity": "the wurtzite phase's e33, in C/m²", "methods_and_checks": ["DFT, for one domain at 0 K, from structures that the learned potential PET-MAD proposed. Each functional has its own relaxations. Against measurements, the constants e of stress-free cells in r²SCAN+rVV10 had errors of −13 to +24% (14 values) in AlN and its alloys."], "members": [{"member": "Y", "r²SCAN+rVV10": 2.54, "r²SCAN": 2.45, "PBEsol": 2.73, "LDA": 2.87}, {"member": "La", "r²SCAN+rVV10": 1.99, "r²SCAN": 1.93, "PBEsol": 2.16, "LDA": 2.27}, {"member": "Ga", "r²SCAN+rVV10": 2.02, "r²SCAN": 1.94, "PBEsol": 2.09, "LDA": 2.2}], "agreement": {"margin": 0.015, "all methods": {"on_each_member's_sign": {"agree": 3, "disagree": 0}, "on_each_pair's_order": {"agree": 2, "disagree": 1}}, "r²SCAN against r²SCAN+rVV10": {"on_each_member's_sign": {"agree": 3, "disagree": 0}, "on_each_pair's_order": {"agree": 2, "disagree": 0, "too_close_to_tell": 1}, "mean_difference": -0.0767, "mean_absolute_difference_as_percent_of_the_mean_size": 3.5, "mean_absolute_difference_in_changes_between_members_as_percent_of_their_mean_size": 5.5}, "PBEsol against r²SCAN+rVV10": {"on_each_member's_sign": {"agree": 3, "disagree": 0}, "on_each_pair's_order": {"agree": 2, "disagree": 1}, "mean_difference": 0.143, "mean_absolute_difference_as_percent_of_the_mean_size": 6.6, "mean_absolute_difference_in_changes_between_members_as_percent_of_their_mean_size": 21.8}, "LDA against r²SCAN+rVV10": {"on_each_member's_sign": {"agree": 3, "disagree": 0}, "on_each_pair's_order": {"agree": 2, "disagree": 1}, "mean_difference": 0.263, "mean_absolute_difference_as_percent_of_the_mean_size": 12.1, "mean_absolute_difference_in_changes_between_members_as_percent_of_their_mean_size": 27.3}}}, {"quantity": "the wurtzite phase's d33 with its plane clamped, in pm/V", "methods_and_checks": ["DFT, for one domain at 0 K, from structures that the learned potential PET-MAD proposed. Each functional has its own relaxations. Against measurements, the constants d of stress-free cells in r²SCAN+rVV10 had errors of −22 to +28% (9 values) in AlN and its alloys."], "members": [{"member": "Y", "r²SCAN+rVV10": 13.05, "r²SCAN": 12.55, "PBEsol": 15.88, "LDA": 16.09}, {"member": "La", "r²SCAN+rVV10": 9.24, "r²SCAN": 9.01, "PBEsol": 11.07, "LDA": 11.25}, {"member": "Ga", "r²SCAN+rVV10": 7.77, "r²SCAN": 7.44, "PBEsol": 8.73, "LDA": 8.93}], "agreement": {"margin": 0.05, "all methods": {"on_each_member's_sign": {"agree": 3, "disagree": 0}, "on_each_pair's_order": {"agree": 3, "disagree": 0}}, "r²SCAN against r²SCAN+rVV10": {"on_each_member's_sign": {"agree": 3, "disagree": 0}, "on_each_pair's_order": {"agree": 3, "disagree": 0}, "mean_difference": -0.353, "mean_absolute_difference_as_percent_of_the_mean_size": 3.5, "mean_absolute_difference_in_changes_between_members_as_percent_of_their_mean_size": 5.1}, "PBEsol against r²SCAN+rVV10": {"on_each_member's_sign": {"agree": 3, "disagree": 0}, "on_each_pair's_order": {"agree": 3, "disagree": 0}, "mean_difference": 1.87, "mean_absolute_difference_as_percent_of_the_mean_size": 18.7, "mean_absolute_difference_in_changes_between_members_as_percent_of_their_mean_size": 35.4}, "LDA against r²SCAN+rVV10": {"on_each_member's_sign": {"agree": 3, "disagree": 0}, "on_each_pair's_order": {"agree": 3, "disagree": 0}, "mean_difference": 2.07, "mean_absolute_difference_as_percent_of_the_mean_size": 20.7, "mean_absolute_difference_in_changes_between_members_as_percent_of_their_mean_size": 35.6}}}, {"quantity": "the wurtzite phase's thickness coupling kt², in %", "methods_and_checks": ["DFT, for one domain at 0 K, from structures that the learned potential PET-MAD proposed. Each functional has its own relaxations. Against measurements, the coupling of stress-free cells in r²SCAN+rVV10 had errors of −4 to +94% (7 values) in AlN and its alloys."], "members": [{"member": "Y", "r²SCAN+rVV10": 20.7, "r²SCAN": 19.5, "PBEsol": 24.1, "LDA": 25.5}, {"member": "La", "r²SCAN+rVV10": 11.5, "r²SCAN": 10.8, "PBEsol": 13.7, "LDA": 14.7}, {"member": "Ga", "r²SCAN+rVV10": 12.9, "r²SCAN": 12.0, "PBEsol": 13.9, "LDA": 15.1}], "agreement": {"margin": 0.15, "all methods": {"on_each_member's_sign": {"agree": 3, "disagree": 0}, "on_each_pair's_order": {"agree": 3, "disagree": 0}}, "r²SCAN against r²SCAN+rVV10": {"on_each_member's_sign": {"agree": 3, "disagree": 0}, "on_each_pair's_order": {"agree": 3, "disagree": 0}, "mean_difference": -0.933, "mean_absolute_difference_as_percent_of_the_mean_size": 6.2, "mean_absolute_difference_in_changes_between_members_as_percent_of_their_mean_size": 5.4}, "PBEsol against r²SCAN+rVV10": {"on_each_member's_sign": {"agree": 3, "disagree": 0}, "on_each_pair's_order": {"agree": 3, "disagree": 0}, "mean_difference": 2.2, "mean_absolute_difference_as_percent_of_the_mean_size": 14.6, "mean_absolute_difference_in_changes_between_members_as_percent_of_their_mean_size": 26.1}, "LDA against r²SCAN+rVV10": {"on_each_member's_sign": {"agree": 3, "disagree": 0}, "on_each_pair's_order": {"agree": 3, "disagree": 0}, "mean_difference": 3.4, "mean_absolute_difference_as_percent_of_the_mean_size": 22.6, "mean_absolute_difference_in_changes_between_members_as_percent_of_their_mean_size": 28.3}}}, {"quantity": "the wurtzite phase's C33, in GPa", "methods_and_checks": ["DFT, for one domain at 0 K, from structures that the learned potential PET-MAD proposed. Each functional has its own relaxations. Against measurements, the stiffness of stress-free cells in r²SCAN+rVV10 had errors of −16 to +14% (19 values) in AlN and its alloys."], "members": [{"member": "Y", "r²SCAN+rVV10": 194.0, "r²SCAN": 195.0, "PBEsol": 172.0, "LDA": 178.0}, {"member": "La", "r²SCAN+rVV10": 215.0, "r²SCAN": 215.0, "PBEsol": 195.0, "LDA": 202.0}, {"member": "Ga", "r²SCAN+rVV10": 260.0, "r²SCAN": 262.0, "PBEsol": 239.0, "LDA": 247.0}], "agreement": {"margin": 1.5, "all methods": {"on_each_member's_sign": {"agree": 3, "disagree": 0}, "on_each_pair's_order": {"agree": 3, "disagree": 0}}, "r²SCAN against r²SCAN+rVV10": {"on_each_member's_sign": {"agree": 3, "disagree": 0}, "on_each_pair's_order": {"agree": 3, "disagree": 0}, "mean_difference": 1.0, "mean_absolute_difference_as_percent_of_the_mean_size": 0.4, "mean_absolute_difference_in_changes_between_members_as_percent_of_their_mean_size": 3.0}, "PBEsol against r²SCAN+rVV10": {"on_each_member's_sign": {"agree": 3, "disagree": 0}, "on_each_pair's_order": {"agree": 3, "disagree": 0}, "mean_difference": -21.0, "mean_absolute_difference_as_percent_of_the_mean_size": 9.4, "mean_absolute_difference_in_changes_between_members_as_percent_of_their_mean_size": 3.0}, "LDA against r²SCAN+rVV10": {"on_each_member's_sign": {"agree": 3, "disagree": 0}, "on_each_pair's_order": {"agree": 3, "disagree": 0}, "mean_difference": -14.0, "mean_absolute_difference_as_percent_of_the_mean_size": 6.3, "mean_absolute_difference_in_changes_between_members_as_percent_of_their_mean_size": 4.5}}}]}